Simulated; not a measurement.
{"material": "amorphous SiO₂/largely crystalline HfO₂ with an oxide layer of 50% Eu and 50% Nb", "family": "dipole layers between amorphous silica and largely crystalline hafnia", "design": {"dopant": "Eu", "codopant": "Nb", "share": 50}, "added_cations_1e14_per_cm2": {"Eu": 3.63, "Nb": 3.63}, "method": "Learned potentials made this structure. NEP89 quenched the two films, and PET-MAD relaxed them, and then, with every mass set to 25 u, melted the middle of the stack at 5000 K, held it at 3200 K for 4.5 ps, cooled it to 1400 K in 9 ps and then to 100 K, and relaxed it. r²SCAN in VASP at 420 eV (PAW, Γ point, dipole correction) then relaxed it for up to 12 steps, towards 0.12 eV/Å. Atoms tagged 0 stayed where the potentials put them, and those tagged 2 moved as one body. A threshold shift is the vacuum step of a blank, which is the same stack with a layer of HfO₂, less this stack's. The learned potential is poor for open 4f shells, so it melted Y in place of Eu, and only the DFT relaxation tells the two apart. There Eu is trivalent, with its 4f electrons held in the core, so their levels are left out of the gap. Our DFT code has no PAW file of Eu, Gd or Yb with 4f in the core, so VASP calculated these cells. The undoped ones are our DFT code's.", "check_against_measurements": "This method missed its check: for six elements, differences between mean shifts were 0.32 V off, where 0.25 was allowed and predicting no change gives 0.44. That supports a large change's direction, and not its size. The other quantities are unchecked. No measured shift was compared for Eu. No measured shift was compared for Nb.", "limits": "There is no silicon channel, gate metal or fixed charge, and the layer was put at the interface by hand. The potentials have no explicit long-range electrostatics. PET-MAD's energies favour large dipoles more than r²SCAN's do, so it probably exaggerates differences between layers. The slab's free faces can set its gap. The melt's height is fixed by an assumed volume for each oxide, which the added thickness mostly repeats.", "note": "This is one small glass. Its step scatters from glass to glass by 0.6 to 1.2 V, depending on the layer, so only the mean of many is a prediction. A state's shares are of its weight inside VASP's PAW spheres, and another division would give other shares.", "zero_of_the_shifts": "The blank only adds HfO₂ to HfO₂, which should shift nothing, yet its vacuum step lies 0.26 ± 0.05 V from that of the stack with no layer, for an unknown cause. So the zero of these shifts is unsure by about that much, and those from the blank were mostly more negative than the measured ones. This layer's mean shift is negative from the blank and positive from the stack with no layer, so the calculation doesn't show which way it moves a threshold.", "threshold_shift_of_all_cells_V": {"mean": -0.213, "standard_error": 0.067, "cells": 127, "mean_from_the_stack_with_no_layer": 0.052}, "r2SCAN": {"vacuum_step_hafnia_less_silica_eV": -1.539, "slab_gap_eV": 3.248, "highest_filled_state_shares": {"O": 0.92, "Si": 0.0, "Hf": 0.01, "Nb": 0.01, "Eu": 0.07}, "lowest_empty_state_shares": {"O": 0.13, "Si": 0.0, "Hf": 0.06, "Nb": 0.79, "Eu": 0.01}, "threshold_shift_V": 0.249, "largest_force_left_eV_per_angstrom": 1.187, "dopants": {"Eu": {"effective_coordination_number": 5.37, "oxygen_bond_angstrom": 2.309, "share_of_its_oxygens_on_Si": 0.48, "share_of_its_oxygens_on_Hf": 0.39}, "Nb": {"effective_coordination_number": 4.72, "oxygen_bond_angstrom": 1.949, "share_of_its_oxygens_on_Si": 0.37, "share_of_its_oxygens_on_Hf": 0.42}}, "Si_O_Si_bridges": 40, "oxygens_on_one_Si": 16, "O_O_bonds": 0}, "structure_from_the_learned_potentials": {"cell_angstrom": [10.5, 10.5, 29.0], "elements": "O O O Si O Si Si Si Si O O O Si O O Si O O Si O Si O O Si O Si O Si O Si O O O O O Si O O Si O Si O O O O O O Si O O O O O O O Si O Si Si Si Si O Si O O O O O Si O O O O Hf O Hf Hf O O O O O O O O O Hf Hf O O O Hf O Hf O O O O Hf O Hf O O O Hf O Hf Hf O O O O Hf Hf Hf O Hf Hf O Hf O O O Hf Hf Hf O O O Hf O Hf O O O O O O O O Hf O O O O O Nb Nb O O O O Eu O Eu O O Eu O O Nb O Nb O O O Eu O", "tags": "101001111001011111000011000010001111110101010010000100011110101101010100221221221222211121211122222122112111212212211112111122121221112121111222111111111111111111111111", "positions_angstrom": [[2.89, 5.527, 9.951], [8.64, 5.703, 7.38], [2.13, 9.78, 9.073], [5.654, 4.928, 6.571], [6.681, 10.021, 8.68], [5.364, 0.363, 8.484], [10.196, 4.563, 13.576], [3.546, 6.66, 10.92], [1.685, 4.878, 9.097], [6.353, 4.644, 8.017], [8.553, 8.902, 7.262], [1.186, 2.148, 11.975], [1.719, 0.686, 8.362], [4.829, 0.332, 12.563], [2.62, 6.622, 18.464], [8.704, 0.845, 11.058], [4.889, 0.927, 9.927], [8.638, 2.448, 16.72], [2.967, 1.622, 5.792], [2.766, 3.223, 5.481], [8.082, 9.222, 8.76], [2.188, 3.916, 7.85], [8.025, 7.946, 9.746], [0.53, 2.545, 10.546], [8.873, 7.211, 5.233], [7.969, 4.474, 8.227], [9.904, 9.843, 5.221], [2.728, 4.519, 6.435], [9.806, 7.876, 11.859], [0.227, 0.651, 5.762], [0.451, 7.987, 6.603], [4.494, 1.259, 5.299], [9.601, 4.727, 12.082], [8.905, 10.27, 9.835], [8.262, 4.55, 9.797], [3.332, 8.733, 8.724], [1.394, 1.691, 9.52], [7.393, 8.878, 12.302], [8.563, 2.838, 5.839], [3.774, 4.499, 13.914], [8.208, 5.837, 5.81], [7.124, 1.218, 11.379], [2.876, 1.287, 7.386], [5.529, 8.799, 14.36], [8.455, 3.114, 7.453], [5.592, 3.574, 5.705], [1.678, 9.426, 18.007], [9.53, 8.482, 6.049], [0.432, 0.506, 7.378], [6.58, 5.996, 5.762], [1.726, 0.815, 5.1], [2.675, 7.245, 12.104], [4.114, 5.325, 6.696], [0.811, 6.047, 8.389], [7.326, 1.817, 5.424], [8.282, 7.842, 11.382], [1.814, 4.194, 15.674], [2.4, 5.166, 14.537], [7.088, 9.072, 13.903], [1.43, 6.865, 7.137], [5.474, 1.197, 11.412], [1.761, 5.754, 5.986], [8.178, 4.918, 11.366], [0.746, 4.07, 10.104], [8.563, 4.352, 5.154], [4.781, 5.714, 11.626], [5.712, 1.647, 7.538], [4.385, 9.682, 7.943], [5.797, 2.002, 5.967], [9.456, 2.192, 10.517], [2.737, 7.598, 7.767], [9.898, 2.016, 5.458], [8.074, 2.969, 22.086], [9.547, 9.968, 23.471], [10.432, 0.932, 15.4], [9.549, 2.968, 23.471], [1.71, 8.218, 22.368], [5.722, 9.726, 17.809], [0.343, 4.716, 23.839], [2.823, 6.468, 22.083], [3.639, 8.634, 16.452], [5.544, 6.47, 21.889], [8.402, 1.219, 23.9], [3.151, 4.718, 23.897], [8.072, 6.471, 22.087], [6.828, 1.29, 20.243], [3.64, 10.156, 17.853], [8.318, 3.867, 18.699], [0.342, 8.219, 23.842], [4.41, 0.997, 19.264], [5.543, 9.968, 21.89], [1.848, 7.619, 16.769], [9.762, 0.238, 18.323], [4.114, 6.91, 19.731], [0.297, 2.967, 21.883], [5.591, 1.218, 23.846], [2.825, 2.968, 22.083], [8.403, 8.22, 23.9], [4.297, 2.967, 23.473], [1.481, 1.061, 20.218], [6.96, 1.22, 22.375], [3.15, 1.219, 23.896], [0.179, 6.609, 17.551], [3.604, 3.573, 19.407], [6.962, 4.719, 22.373], [6.478, 3.124, 18.023], [1.706, 2.928, 19.534], [0.509, 6.493, 19.594], [0.294, 9.967, 21.884], [9.614, 8.134, 19.651], [0.295, 6.469, 21.884], [8.404, 4.721, 23.899], [7.772, 6.986, 19.17], [6.958, 8.22, 22.376], [1.712, 4.717, 22.368], [6.895, 4.396, 20.16], [9.199, 6.929, 16.015], [0.432, 9.698, 19.709], [1.59, 8.128, 20.32], [4.294, 9.968, 23.474], [9.427, 5.47, 14.664], [7.109, 4.026, 12.213], [1.733, 2.032, 17.569], [2.955, 2.595, 16.06], [1.711, 1.219, 22.367], [9.548, 6.469, 23.471], [9.17, 5.526, 19.552], [5.592, 4.718, 23.844], [7.928, 5.13, 17.204], [4.295, 6.467, 23.474], [5.546, 2.968, 21.889], [5.892, 10.072, 19.761], [7.959, 7.793, 17.428], [7.419, 0.054, 14.432], [3.15, 8.218, 23.895], [1.422, 4.793, 20.261], [0.342, 1.219, 23.839], [5.694, 6.651, 18.636], [1.199, 5.231, 13.394], [6.464, 3.41, 14.643], [5.406, 2.833, 19.719], [2.822, 9.969, 22.084], [8.071, 9.969, 22.087], [5.59, 8.218, 23.848], [2.542, 6.673, 15.07], [7.617, 6.388, 11.644], [10.213, 1.591, 17.209], [0.776, 1.126, 13.517], [5.769, 5.918, 15.722], [4.009, 7.926, 9.975], [10.219, 3.018, 18.704], [6.928, 8.386, 20.292], [8.228, 1.926, 14.49], [1.585, 9.91, 13.44], [3.781, 10.137, 14.249], [4.874, 2.746, 11.789], [3.885, 0.773, 16.206], [5.893, 7.985, 16.427], [10.126, 3.0, 13.962], [9.478, 0.651, 12.534], [5.273, 4.274, 12.692], [4.449, 3.706, 16.609], [6.199, 4.278, 16.305], [4.141, 8.824, 19.633], [2.415, 1.732, 14.292], [0.284, 8.014, 15.419], [0.918, 7.733, 13.196], [7.868, 7.964, 14.842]]}, "structure_after_r2SCAN": {"cell_angstrom": [10.5, 10.5, 29.0], "elements": "O O O Si O Si Si Si Si O O O Si O O Si O O Si O Si O O Si O Si O Si O Si O O O O O Si O O Si O Si O O O O O O Si O O O O O O O Si O Si Si Si Si O Si O O O O O Si O O O O Hf O Hf Hf O O O O O O O O O Hf Hf O O O Hf O Hf O O O O Hf O Hf O O O Hf O Hf Hf O O O O Hf Hf Hf O Hf Hf O Hf O O O Hf Hf Hf O O O Hf O Hf O O O O O O O O Hf O O O O O Nb Nb O O O O Eu O Eu O O Eu O O Nb O Nb O O O Eu O", "tags": "101001111001011111000011000010001111110101010010000100011110101101010100221221221222211121211122222122112111212212211112111122121221112121111222111111111111111111111111", "positions_angstrom": [[2.944, 5.499, 9.895], [8.64, 5.703, 7.38], [2.15, 9.789, 9.082], [5.654, 4.928, 6.571], [6.681, 10.021, 8.68], [5.357, 0.345, 8.445], [9.978, 4.426, 13.527], [3.601, 6.629, 10.863], [1.7, 4.879, 9.087], [6.353, 4.644, 8.017], [8.553, 8.902, 7.262], [1.085, 2.177, 11.951], [1.719, 0.686, 8.362], [4.792, 0.456, 12.483], [2.223, 6.204, 18.13], [8.657, 0.841, 10.903], [4.819, 0.93, 9.852], [8.065, 2.243, 16.341], [2.967, 1.622, 5.792], [2.766, 3.223, 5.481], [8.082, 9.222, 8.76], [2.188, 3.916, 7.85], [7.91, 7.882, 9.625], [0.484, 2.569, 10.501], [8.873, 7.211, 5.233], [7.969, 4.474, 8.227], [9.904, 9.843, 5.221], [2.728, 4.519, 6.435], [9.556, 7.852, 11.734], [0.227, 0.651, 5.762], [0.451, 7.987, 6.603], [4.494, 1.259, 5.299], [9.535, 4.669, 11.987], [8.938, 10.233, 9.755], [8.144, 4.442, 9.814], [3.342, 8.728, 8.714], [1.356, 1.694, 9.504], [7.066, 8.793, 12.032], [8.563, 2.838, 5.839], [3.394, 4.224, 13.604], [8.208, 5.837, 5.81], [7.082, 1.237, 11.272], [2.876, 1.287, 7.386], [5.198, 8.614, 14.055], [8.455, 3.114, 7.453], [5.592, 3.574, 5.705], [1.225, 9.062, 17.7], [9.53, 8.482, 6.049], [0.432, 0.506, 7.378], [6.58, 5.996, 5.762], [1.726, 0.815, 5.1], [2.651, 7.177, 11.994], [4.114, 5.325, 6.696], [0.811, 6.047, 8.389], [7.326, 1.817, 5.424], [8.048, 7.738, 11.252], [1.486, 4.021, 15.587], [2.184, 4.916, 14.44], [6.756, 8.921, 13.63], [1.43, 6.865, 7.137], [5.395, 1.316, 11.304], [1.761, 5.754, 5.986], [8.047, 4.796, 11.386], [0.736, 4.092, 10.091], [8.563, 4.352, 5.154], [4.796, 5.747, 11.643], [5.712, 1.647, 7.538], [4.39, 9.66, 7.905], [5.797, 2.002, 5.967], [9.412, 2.19, 10.4], [2.737, 7.598, 7.767], [9.898, 2.016, 5.458], [7.52, 2.487, 21.642], [8.994, 9.486, 23.027], [9.973, 0.553, 15.081], [8.996, 2.486, 23.027], [1.156, 7.736, 21.924], [5.263, 9.334, 17.426], [-0.21, 4.234, 23.395], [2.27, 5.986, 21.639], [3.16, 8.543, 16.044], [4.991, 5.988, 21.445], [7.849, 0.737, 23.456], [2.597, 4.236, 23.453], [7.518, 5.989, 21.643], [6.365, 0.862, 19.811], [3.175, 9.802, 17.628], [7.695, 3.373, 18.458], [-0.211, 7.737, 23.398], [3.95, 0.451, 19.158], [4.99, 9.486, 21.446], [1.517, 7.298, 16.509], [9.159, -0.278, 17.923], [3.762, 6.491, 19.314], [-0.257, 2.485, 21.439], [5.038, 0.736, 23.402], [2.272, 2.486, 21.639], [7.849, 7.738, 23.456], [3.744, 2.485, 23.029], [0.928, 0.549, 19.812], [6.407, 0.737, 21.931], [2.596, 0.737, 23.452], [-0.25, 6.372, 17.21], [2.933, 2.81, 18.58], [6.408, 4.237, 21.929], [5.893, 2.594, 17.694], [0.926, 2.435, 19.211], [-0.005, 6.035, 19.206], [-0.26, 9.485, 21.44], [9.051, 7.647, 19.256], [-0.259, 5.987, 21.44], [7.85, 4.239, 23.455], [7.335, 6.501, 18.656], [6.405, 7.738, 21.932], [1.159, 4.234, 21.924], [6.262, 3.961, 19.798], [8.886, 6.863, 15.631], [-0.134, 9.24, 19.284], [1.016, 7.681, 19.894], [3.74, 9.486, 23.03], [9.046, 5.206, 14.583], [7.163, 3.896, 12.459], [0.942, 1.759, 17.243], [2.561, 2.508, 16.323], [1.158, 0.736, 21.923], [8.994, 5.987, 23.027], [8.691, 5.032, 19.176], [5.038, 4.235, 23.4], [7.271, 4.812, 17.124], [3.741, 5.985, 23.03], [4.993, 2.485, 21.445], [5.516, 9.582, 19.35], [7.483, 7.452, 16.978], [7.108, -0.149, 14.23], [2.596, 7.736, 23.451], [0.958, 4.33, 19.83], [-0.211, 0.737, 23.395], [5.208, 6.236, 18.092], [0.937, 5.182, 13.409], [5.856, 2.762, 14.454], [4.797, 2.294, 19.33], [2.268, 9.486, 21.64], [7.518, 9.487, 21.643], [5.037, 7.736, 23.404], [2.573, 6.352, 15.045], [7.447, 6.271, 11.551], [9.541, 1.166, 16.818], [0.608, 1.064, 13.431], [5.706, 5.393, 14.788], [4.055, 7.916, 9.941], [9.493, 2.446, 18.541], [6.347, 7.785, 19.858], [7.853, 1.755, 13.893], [1.535, 9.889, 13.212], [3.644, 10.265, 14.16], [4.944, 2.872, 11.629], [3.542, 0.739, 16.301], [5.329, 7.458, 15.978], [9.912, 2.853, 13.882], [9.336, 0.542, 12.357], [5.194, 4.327, 12.822], [4.07, 3.854, 16.328], [5.839, 3.87, 15.995], [3.698, 8.385, 19.22], [2.075, 1.67, 14.482], [0.083, 7.755, 15.1], [0.809, 7.706, 12.914], [7.576, 7.751, 14.43]]}, "run_times": ["melt and quench of 2 cells with the learned potential PET-MAD, 64 runs (168 atoms): 2,501 to 6,194 s each on 4 vCPUs (AMD EPYC, Intel Xeon).", "r²SCAN relaxation in VASP, 128 runs (168 atoms): 1,434 to 18,487 s each on 16 vCPUs (AMD EPYC, Intel Xeon).", "HSE06 single point in VASP, 4 runs (168 atoms): 1,682 to 2,807 s each on 16 vCPUs (AMD EPYC, Intel Xeon)."]}